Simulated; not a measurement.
{"material": "amorphous Ni₄₆Fe₃₈B₁₆", "nominal_atomic_percent": {"B": 16.0, "Fe": 38.0, "Ni": 46.0}, "how_its_cells_were_made": "The learned potential PET-OMat-S 1.0 cooled 4 melts of about 100 atoms (starting temperature 2700 to 2900 K) at 73 to 79 K/ps, with its pressure corrected to DFT's, to 45% of their starting temperature, and then to 300 K in a few ps. VASP, in r²SCAN at one k-point, with collinear spin from a ferromagnetic start, then relaxed each glass's atoms and volume at 0 K. So fast a quench leaves more disorder than a real glass has, and the composition may really crystallise or unmix.", "cell": "Number 4 of 4. One cell's values scatter about the glass's.", "atoms_in_the_cell": {"B": 16, "Fe": 38, "Ni": 46}, "structure": {"method": "A learned potential's quench, relaxed in r²SCAN by VASP.", "cubic_cell_side_angstrom": 10.126, "positions_angstrom": {"B": [[1.04, 6.82, 1.53], [5.22, 2.94, 6.19], [4.94, 8.59, 6.93], [4.05, 3.87, 5.22], [7.38, 1.96, 1.22], [0.23, 1.13, 6.34], [4.51, 2.55, 0.01], [7.22, 3.04, 4.28], [9.94, 6.94, 2.78], [2.45, 6.56, 4.81], [9.38, 4.22, 6.64], [2.02, 1.95, 2.85], [1.0, 4.19, 9.58], [4.58, 9.96, 3.56], [7.72, 8.73, 4.94], [9.78, 10.05, 1.23]], "Fe": [[5.3, 9.15, 9.01], [6.15, 1.2, 2.98], [4.09, 1.5, 4.69], [0.59, 9.86, 9.44], [0.3, 5.75, 5.23], [5.22, 3.29, 3.55], [1.95, 0.96, 7.46], [9.17, 3.85, 8.79], [2.22, 5.46, 0.5], [5.97, 7.14, 5.43], [9.86, 5.73, 0.2], [2.84, 9.44, 5.67], [1.6, 0.96, 1.12], [2.78, 3.19, 0.86], [5.8, 0.79, 0.32], [0.51, 3.49, 4.08], [0.52, 3.38, 1.5], [9.18, 1.54, 8.03], [7.19, 8.34, 7.21], [5.47, 6.85, 8.15], [8.0, 5.85, 6.91], [0.32, 9.83, 4.85], [4.29, 7.1, 0.17], [0.05, 1.11, 2.95], [3.41, 1.05, 9.35], [5.79, 9.63, 5.29], [5.54, 6.76, 2.71], [8.09, 9.61, 9.22], [7.7, 6.67, 9.38], [1.42, 7.35, 6.66], [9.29, 8.1, 0.66], [7.37, 3.29, 6.98], [2.99, 8.75, 8.11], [6.57, 8.78, 3.19], [1.39, 7.48, 9.56], [7.96, 6.61, 4.23], [3.0, 6.13, 8.33], [4.76, 4.78, 7.18]], "Ni": [[4.49, 4.57, 9.67], [0.6, 5.39, 7.81], [3.29, 2.66, 6.61], [9.03, 2.19, 5.39], [2.86, 3.53, 3.52], [7.95, 6.7, 1.88], [6.16, 4.68, 5.26], [2.54, 10.07, 3.31], [3.97, 1.49, 1.98], [8.5, 4.41, 4.87], [3.99, 8.1, 4.04], [1.04, 2.22, 9.28], [7.3, 2.37, 9.37], [6.67, 0.72, 7.78], [5.17, 2.57, 8.25], [6.15, 5.68, 0.74], [8.05, 0.45, 4.08], [6.96, 4.75, 2.94], [4.13, 4.99, 1.94], [0.44, 9.37, 7.21], [7.87, 0.04, 1.61], [0.82, 3.07, 6.82], [2.97, 7.31, 2.06], [3.77, 7.08, 6.28], [9.41, 5.03, 2.72], [2.9, 9.18, 0.33], [6.61, 8.29, 0.68], [5.83, 3.24, 1.23], [9.25, 1.69, 0.49], [8.11, 4.13, 0.79], [9.07, 8.63, 3.23], [9.26, 7.83, 5.82], [2.43, 4.91, 6.05], [2.62, 3.79, 8.5], [6.71, 4.66, 8.74], [1.66, 5.58, 3.08], [4.67, 9.18, 1.77], [1.25, 7.85, 4.03], [1.07, 8.83, 1.86], [4.08, 5.61, 4.27], [8.37, 2.68, 2.77], [4.41, 0.49, 7.1], [1.7, 1.64, 4.95], [6.5, 1.68, 5.48], [8.45, 10.13, 6.34], [9.49, 7.52, 8.24]]}}, "density": {"method": "The volume that VASP's r²SCAN gave after the learned potential's quench.", "known_error": "Against 31 measured amorphous metals it was 3% high on average, and its root-mean-square error in a change was 9%.", "g_per_cm3": 7.99}}